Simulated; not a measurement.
{"formula": "ZrIr2", "space_group": "I4_1/amd", "property": "electric field gradients and quadrupole couplings", "method": {"name": "r²SCAN", "program": "dft", "known_error": "These runs use's own PAW data, which differ from the ground state's."}, "notes": ["The gradients are for atoms at rest. Vzz is the tensor's principal value of largest size. A coupling is the size of eQVzz/h, for the isotope's tabulated quadrupole moment Q (Stone, IAEA, INDC(NDS)-0833, 2021). A site's number counts its element's sites in the structure's order.", "Spin–orbit coupling is left out, which can move the gradients at and beside Ir. In our tests it moved some heavy elements' by next to nothing, and Bi's in Bi₂Se₃ by over half."], "caution": "Some of these results are doubtful; see the notes after them.", "values": {"sites": {"Zr": {"Vzz_1e21_V_per_m2": -2.26, "asymmetry": 0.05, "isotope": "91Zr", "quadrupole_coupling_size_MHz": 9.6, "highest_NQR_line_MHz": 2.88}, "Ir1": {"Vzz_1e21_V_per_m2": -6.61, "asymmetry": 0.12, "Vzz_axis": "at right angles to c", "isotope": "191Ir", "quadrupole_coupling_size_MHz": 130, "highest_NQR_line_MHz": 65.4}, "Ir2": {"Vzz_1e21_V_per_m2": 6.15, "asymmetry": 0.97, "isotope": "191Ir", "quadrupole_coupling_size_MHz": 121, "highest_NQR_line_MHz": 69.6}}}, "structure": {"origin_choice": 2, "cell": {"a": 3.956, "c": 24.832}, "sites": [["Zr", "8e", 0, 0.25, 0.2985], ["Ir", "8e", 0, 0.25, 0.1247], ["Ir", "8e", 0, 0.25, 0.7934]], "relaxed_in": "r²SCAN", "starting_structure": "a calculated one from the Alexandria database"}, "ground_state": {"method": "r²SCAN", "program": "dft", "energy_above_hull_meV_per_atom": 0, "magnetic_order": "none"}, "notes_on_the_results": {"notes": ["At Ir1, a coarser mesh of k-points changes the gradient by 6%.", "By Löwdin's projections in the DFT code, Ir1's d orbitals hold 7.96 electrons, and dxy + dx²−y² − (dxz + dyz)/2 − dz² is +0.03, with z along the axis of Vzz; Ir2's d orbitals hold 7.99 electrons, and dxy + dx²−y² − (dxz + dyz)/2 − dz² is −0.08, with z along the axis of Vzz. These counts move charge from anions to cations, so they compare only between sites with like neighbours, and to about 0.03 electron. A positive imbalance makes Vzz more positive, but uneven p orbitals, which aren't counted, often outweigh it.", "The gradient at Ir1 and Ir2 is less sure than the known error says.", "At Zr, a coarser mesh of k-points may change the gradient by up to a quarter, or by 0.04 × 10²¹ V/m² where it is small.", "Where the asymmetry is near 1, Vzz's sign and axis say little."]}, "run_times": {"this_property": ["r²SCAN single point with electric field gradients (12 atoms, 1,024 k-points): 92 s on 4 vCPUs (Intel Xeon).", "r²SCAN single point with electric field gradients on a coarser k-mesh as a check (12 atoms, 484 k-points): 39 s on 4 vCPUs (Intel Xeon).", "r²SCAN single point (12 atoms, 484 k-points): 50 s on 4 vCPUs (Intel Xeon).", "Together these used 12 vCPU-minutes."]}}